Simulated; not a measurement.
{"formula": "Ba3Ag4Bi4", "space_group": "Immm", "property": "orbital make-up of the electronic states", "method": {"name": "r²SCAN+rVV10, with Löwdin's projections of the states", "program": "our DFT code", "known_error": "In our tests on 61 crystals, our DFT code and VASP agreed within 0.05 eV on a centre and 1 point on a share nine times in ten, but another choice of orbitals often changes a share by 10 to 60% of itself, and typically moves a centre by 0.1 eV, or by 0.3 for an early metal's d and 0.7 for a metal's p."}, "notes": ["Our DFT code projects the states on free atoms' orbitals, made orthogonal by Löwdin's method, and our own script averages over energy, so counts and shares are approximate.", "A shell's centre is the mean energy of the middle 80% of its filled states, over all its element's atoms, and its marks are the means around their 10% and 90% points. Its count includes its share of the bonds, so a formally empty shell has one too.", "Energies are from the Fermi level, and states are counted down to −12 eV, or −17 for Ba 5p, Bi 6s and Bi 6p. A shell may have gaps between its marks, so its centre is a mean and needn't be a level. Weight in a distant band can pull a mark far out, and the centre too.", "Densities of states are of both spins, and are converged to about 5%, except beside narrow peaks and in dips. Those at the Fermi level are averaged over about 0.1 eV, so beside a steep edge they take in its tail.", "The rest of the states lies in shells that aren't named, such as most elements' outer s, or in no orbital, as between the atoms. Most metals' empty p shells aren't projected on, so their neighbours' counts and shares take in part of that weight.", "The empty d shell of Ba is projected on for the shares, and not for the counts.", "The d shell of Ba is wide enough to take in part of the neighbours' states, so its weight at the Fermi level can be too high.", "These states are calculated without spin–orbit coupling, which would split Ba 5p and Bi 6p."], "structure": {"cell": {"a": 5.152, "b": 7.645, "c": 16.569}, "sites": [["Ba", "2a", 0, 0, 0], ["Ba", "4j", 0.5, 0, 0.3668], ["Ag", "8l", 0, 0.315, 0.3317], ["Bi", "4h", 0, 0.1976, 0.5], ["Bi", "4i", 0, 0, 0.218]], "relaxed_in": "r²SCAN+rVV10", "starting_structure": "a calculated one, made by putting other elements into a structure from the Materials Project or the Crystallography Open Database and relaxing it with the learned potential PET-OMat"}, "values": {"filled_shells": {"Ba 5p": {"electrons_per_atom": 6.0, "centre_eV": -13.91, "lower_mark_eV": -14.1, "upper_mark_eV": -13.4}, "Ag 4d": {"electrons_per_atom": 9.9, "centre_eV": -4.76, "lower_mark_eV": -5.3, "upper_mark_eV": -3.9}, "Bi 6s": {"electrons_per_atom": 1.8, "centre_eV": -10.84, "lower_mark_eV": -11.9, "upper_mark_eV": -7.8}, "Bi 6p": {"electrons_per_atom": 4.3, "centre_eV": -2.28, "lower_mark_eV": -5.1, "upper_mark_eV": -0.8}}, "states_at_the_fermi_level_per_eV_per_atom": 0.16, "mean_states_per_eV_per_atom_in_ranges_from_the_fermi_level": {"−1.5 to 0 eV": 0.48, "−0.3 to 0 eV": 0.19, "0 to 0.3 eV": 0.13, "0 to 1.5 eV": 0.29}, "shares_at_the_fermi_level_percent": {"Bi 6p": 59, "Ba 5d": 24, "Ag 4d": 7, "Bi 6s": 2, "the rest": 8}, "states_at_the_fermi_level_per_eV_per_atom_of_its_element": {"Ba 5d": 0.14, "Ag 4d": 0.031, "Bi 6s": 0.01, "Bi 6p": 0.26}}, "ground_state": {"method": "r²SCAN+rVV10", "program": "our DFT code", "energy_above_hull_meV_per_atom": 17, "magnetic_order": "none"}, "notes_on_the_results": {"notes": ["Within 1.5 eV of the Fermi level the density of states, per eV and atom and averaged over about 0.1 eV, is highest (0.97) at −1.20 eV. It stays above half of that from −2.18 to −0.88 eV, which reaches beyond those 1.5 eV. Within 1.5 eV of the Fermi level it is lowest (0.086) at +0.40 eV."]}, "run_times": {"this_property": ["Our DFT code, r²SCAN+rVV10 single point with density of states, 2 runs (11 atoms, 7×7×7 k-mesh, 14×14×14 k-mesh for the density of states): 69 to 86 s each on 16 vCPUs (AMD EPYC).", "Of these, the runs added for the analysis of the shells (methods run: r²SCAN+rVV10) used 18 vCPU-minutes.", "Of these, the runs added for the analysis of the Fermi level (methods run: r²SCAN+rVV10) used 23 vCPU-minutes.", "A calculation may also rest on runs that weren't added for it."]}}